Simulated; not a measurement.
{"formula": "HfCrAl", "space_group": "Amm2", "property": "electric field gradients and quadrupole couplings", "method": {"name": "r²SCAN", "program": "dft", "known_error": "In our tests on 74 crystals, none a known magnet or with a U, 83 quadrupole couplings lay typically 10% from the measured ones, but small ones can be far off, and in four salts with nearly degenerate d orbitals Fe's Mössbauer splittings were mostly 1.6 to 3 times too large."}, "notes": ["The gradients are for atoms at rest. Vzz is the tensor's principal value of largest size. A coupling is the size of eQVzz/h, for the isotope's tabulated quadrupole moment Q (Stone, IAEA, INDC(NDS)-0833, 2021). A site's number counts its element's sites in the structure's order.", "Spin–orbit coupling is left out, which can move the gradients at and beside Hf. In our tests it moved some heavy elements' by next to nothing, and Bi's in Bi₂Se₃ by over half.", "The gradients are those of the magnetic state, whose order, uneven filling of the orbitals or slight distortion can give a site a gradient or an asymmetry that the structure's symmetry forbids. Where it makes a site's atoms differ, the largest is given. An NQR line leaves out the hyperfine field of that order, which would split it.", "The remaining notes are on the crystal's structure and ground state.", "r²SCAN puts the magnetic metals Cr, Fe and Co too low in energy beside many of their compounds, so one that has been made can seem unstable, most of all where that element is among its competing phases.", "r²SCAN can give a metal moments that are too large, or that the real one lacks, and can choose the wrong order.", "r²SCAN's large moments on Cr made several metals' volumes over 5% too large in our tests."], "caution": "Some of these results are doubtful; see the notes after them.", "values": {"sites": {"Hf1": {"Vzz_1e21_V_per_m2": -6.22, "asymmetry": 0.72, "isotope": "177Hf", "quadrupole_coupling_size_MHz": 507, "highest_NQR_line_MHz": 103}, "Hf2": {"Vzz_1e21_V_per_m2": 11.2, "asymmetry": 0.55, "isotope": "177Hf", "quadrupole_coupling_size_MHz": 911, "highest_NQR_line_MHz": 189}, "Cr1": {"Vzz_1e21_V_per_m2": 2.83, "asymmetry": 0.02, "isotope": "53Cr", "quadrupole_coupling_size_MHz": 10.3, "highest_NQR_line_MHz": 5.13}, "Cr2": {"Vzz_1e21_V_per_m2": 0.79, "asymmetry": 0.45, "isotope": "53Cr", "quadrupole_coupling_size_MHz": 2.85, "highest_NQR_line_MHz": 1.47}, "Cr3": {"Vzz_1e21_V_per_m2": 2.91, "asymmetry": 0.84, "isotope": "53Cr", "quadrupole_coupling_size_MHz": 10.6, "highest_NQR_line_MHz": 5.88}, "Al1": {"Vzz_1e21_V_per_m2": -1.22, "asymmetry": 0.27, "Vzz_axis": "towards a neighbouring Cr", "isotope": "27Al", "quadrupole_coupling_size_MHz": 4.31, "highest_NQR_line_MHz": 1.27}, "Al2": {"Vzz_1e21_V_per_m2": -1.61, "asymmetry": 0.13, "Vzz_axis": "at 16° to its shortest bond (to Cr)", "isotope": "27Al", "quadrupole_coupling_size_MHz": 5.72, "highest_NQR_line_MHz": 1.71}}}, "structure": {"cell": {"a": 8.48, "b": 5.352, "c": 8.959}, "sites": [["Hf", "4c", 0.1791, 0, 0], ["Hf", "4c", 0.3085, 0, 0.3332], ["Cr", "2a", 0, 0, 0.4982], ["Cr", "2b", 0.5, 0, 0.8348], ["Cr", "4d", 0, 0.2405, 0.2619], ["Al", "4c", 0.2443, 0, 0.6709], ["Al", "4e", 0.5, 0.243, 0.0794]], "relaxed_in": "r²SCAN", "starting_structure": "a calculated one from the Materials Project"}, "ground_state": {"method": "r²SCAN", "program": "dft", "energy_above_hull_meV_per_atom": 65, "magnetic_order": "ferrimagnetic"}, "notes_on_the_results": {"notes": ["By Löwdin's projections, Al1's p orbital along the axis of Vzz holds 0.92 electrons, and the two across it 0.84 each on average; Al2's p orbital along the axis of Vzz holds 0.93 electrons, and the two across it 0.80 each on average. These counts move charge from anions to cations, so they compare only between sites with like neighbours, and to about 0.03 electron. In our tests an imbalance of under 0.2 electron followed the gradient poorly.", "At Hf1, Hf2, Cr1, Cr2 and Cr3, a coarser mesh of k-points may change the gradient by up to a quarter, or by 0.04 × 10²¹ V/m² where it is small.", "Where the asymmetry is near 1, Vzz's sign and axis say little."]}, "run_times": {"this_property": ["r²SCAN single point with electric field gradients, 2 runs (12 atoms, spin-polarised): 83 s (500 k-points) and 2.5 min (1,008 k-points) on 16 vCPUs (AMD EPYC).", "r²SCAN single point (12 atoms, 480 k-points, spin-polarised): 97 s on 16 vCPUs (AMD EPYC).", "Together these used 88 vCPU-minutes."]}}